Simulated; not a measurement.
{"formula": "SrCa5Cd4", "space_group": "P4/mmm", "property": "relaxed structure and formation energy", "method": {"name": "r²SCAN", "program": "dft", "known_error": "On alloys and other crystals with few anions or none in our tests, it missed measured formation enthalpies by 0.05 eV per atom and volumes by 1.5% on average. Its competing phases and elements may have used any of our builds. Put on one zero, their energies agreed within 0.13 meV per atom in nine of ten, but about one magnetic run in fifty ended in another state."}, "notes": ["A learned potential took the relaxation's first steps, and DFT finished it. No distortion of lower symmetry was looked for, except any that an order of spins or orbitals brings, so the crystal may be unstable against one.", "The hull is built from a list of measured and predicted phases of these elements, in the same method. Most of those were relaxed by a learned potential and then loosely by DFT, which in a few left the potential's cell as it was.", "The states at the Fermi level are averaged over about 0.1 eV.", "A label such as Ca1 counts that element's sites, in the structure's order.", "The formation energy is relative to fcc Sr (ferromagnetic in r²SCAN, unlike the real metal; the moments lower that metal by about 8 meV per Sr atom), fcc Ca and hcp Cd.", "Our list of phases has no other structure of this formula, so none was compared."], "structure": {"cell": {"a": 3.862, "c": 21.396}, "sites": [["Sr", "1a", 0, 0, 0], ["Ca", "1d", 0.5, 0.5, 0.5], ["Ca", "2h", 0.5, 0.5, 0.1489], ["Ca", "2h", 0.5, 0.5, 0.3239], ["Cd", "2g", 0, 0, 0.2345], ["Cd", "2g", 0, 0, 0.4123]], "relaxed_in": "r²SCAN", "before_relaxation": {"source": "a calculated one from the Alexandria database", "space_group": "P4/mmm", "cell": {"a": 3.909, "c": 20.971}, "sites": [["Sr", "1a", 0, 0, 0], ["Ca", "1d", 0.5, 0.5, 0.5], ["Ca", "2h", 0.5, 0.5, 0.1448], ["Ca", "2h", 0.5, 0.5, 0.322], ["Cd", "2g", 0, 0, 0.2311], ["Cd", "2g", 0, 0, 0.4113]]}}, "values": {"formation_energy_eV_per_atom": -0.293, "energy_above_hull_meV_per_atom": 14, "cohesive_energy_eV_per_atom": 1.94, "band_gap_eV": 0.0, "states_at_fermi_level_per_eV_per_atom": 0.74, "unenhanced_sommerfeld_coefficient_mJ_per_K2_per_mol_of_atoms": 1.74, "density_g_per_cm3": 3.84, "volume_Å3_per_atom": 31.91, "magnetic_order": "none", "dimensions_of_bonding": 3, "is_polar": false, "nearest_neighbours_Å": {"Ca–Cd": 3.29, "Sr–Sr": 3.86}, "neighbours": {"Sr": "4 Sr at 3.86 Å and 8 Ca at 4.20 Å [cuboctahedron]", "Ca1": "8 Cd at 3.31 Å and 6 Ca (2 at 3.77 and 4 at 3.86 Å)", "Ca2": "4 Cd at 3.29 Å, 5 Ca (1 at 3.75 and 4 at 3.86 Å) and 4 Sr at 4.20 Å", "Ca3": "8 Cd (4 at 3.32 and 4 at 3.33 Å) and 6 Ca (1 at 3.75, 1 at 3.77 and 4 at 3.86 Å)", "Cd1": "8 Ca (4 at 3.29 and 4 at 3.33 Å)", "Cd2": "8 Ca (4 at 3.31 and 4 at 3.32 Å) and 6 Cd (1 at 3.75, 1 at 3.80 and 4 at 3.86 Å)"}, "lowest_mixture_of_other_formulas": [{"formula": "Ca3Cd2", "space_group": "P4_2/mnm", "share_of_atoms": 0.75, "formation_energy_eV_per_atom": -0.31, "structure_is_from": "the Materials Project"}, {"formula": "Sr2Cd", "space_group": "I4/mmm", "share_of_atoms": 0.15, "formation_energy_eV_per_atom": -0.241, "structure_is_by_analogy": true}, {"formula": "CaCd", "space_group": "Pm-3m", "share_of_atoms": 0.1, "formation_energy_eV_per_atom": -0.374, "structure_is_from": "the Materials Project"}], "energy_above_that_mixture_meV_per_atom": 14}, "notes_on_the_results": {"notes": ["The relaxed crystal is itself among the listed phases, one from Alexandria.", "No lower state came from starting with parallel spins. The first, coarse run had moments, which died in the relaxation."]}, "run_times": {"relaxation_and_ground_state": ["The learned potential PET-MAD, first guess at the structure, which DFT may not use (10 atoms): 9 s on 4 vCPUs (AMD EPYC).", "r²SCAN single point, 4 runs (10 atoms): from 11 s (98 k-points, light settings) to 63 s (98 k-points, spin-polarised, light settings) on 4 vCPUs (Intel Xeon), summing to 2.2 min.", "r²SCAN relaxation, 3 runs (10 atoms): from 13 s (324 k-points, 3 steps) to 47 s (128 k-points, spin-polarised, 5 steps) on 16 vCPUs (Intel Xeon), summing to 1.7 min.", "r²SCAN single point with band energies (10 atoms, 144 k-points, bands at 96 k-points): 24 s on 16 vCPUs (Intel Xeon).", "Together these used 43 vCPU-minutes."]}}